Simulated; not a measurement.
{"material": "AlN with Ga on 4.17% of the cation sites and La on 4.17% of the cation sites, stress-free", "series": ["AlN with 2 X on cation sites and 2 La on cation sites, in a cell of 48 formula units, stress-free: the element X changes", "AlN with 2 Ga on cation sites and 2 X on cation sites, in a cell of 48 formula units, stress-free: the element X changes", "AlN with n Ga on cation sites and n La on cation sites, in a cell of 48 formula units, stress-free: the number n changes"], "method": "Plane-wave PAW DFT in our DFT code, with static nuclei, in a neutral periodic cell of 48 formula units, Al44Ga2La2N48. Structures were searched with the learned potential PET-MAD, which also proposed the steps, and relaxed on r²SCAN+rVV10's forces at the k-point (¼, ¼, ¼). Values in r²SCAN, PBEsol and LDA are each relaxed again in that functional, on its own lattice, and HSE06's are single points on the r²SCAN+rVV10 structures. Energies, gaps and charges are taken on four k-points that include Γ, after a search for lower electronic states, which also tries spin in the main method, and in the others if the gap is narrow. A gap is between the last filled and the first empty level there, a defect's included. The smooth cutoff is centred at 570 eV, or 510 eV in HSE06. The cell's size and c/a are free, and it keeps its hexagonal shape. The cations are in one fixed quasi-random arrangement. Coordinations are Hoppe's effective ones, with their weighted bond lengths. The dopants' and vacancies' sites aren't searched again in the reversed state, so it can differ in energy. Uniform reversal is a climbing elastic band on which the columns of atoms along c are held in step. The atoms are otherwise free. A barrier is its top over the starting state. That top wasn't tested for a second unstable direction, so a lower way may lie beside it. The polarisation is half the charge that a reversal moves along c, by Berry phases. Those phases, and the images' and the reversed state's energies, are at (¼, ¼, ¼). The steepest slope is the field along c at which the band's own path would run downhill throughout. Nothing is relaxed in a field, so it only estimates the intrinsic coercive field. Real films switch by nuclei and moving walls, at lower fields. The free path holds no atoms, and its barrier depends on the cell's size. It was searched with PET-MAD, on which its way between the saddles rests. The other methods have only the saddle that is highest in the main one.", "known_errors": ["The checks against measurements give mean differences, for r²SCAN+rVV10 unless another method is named. Our marks were set beforehand. A value's is in brackets, and changes between compositions or stresses have to be within 50% of their size, with 80% going the right way.", "The polarisation, against the remanent one of AlScN, AlBN, AlYN, AlGdN, GaScN and ZnMgO films: 7% off on 15 values (mark 10%); the changes are 37% off; 6 of 6 go the right way. This met our marks.", "The steepest slope of a uniform reversal's energy against its polarisation, in stress-free cells, against alloy films' coercive fields: 4.0 times as large on 9 values (mark 50%). This missed our marks. In clamped AlScN it's 6 times. Films switch by nuclei and moving walls.", "That slope's relative changes, against those of coercive fields: the changes are 39% off; 12 of 14 go the right way. This met our marks.", "Barriers have no measured values. Other dopants weren't checked, nor the effects of vacancies.", "VASP's r²SCAN+rVV10 differs by 1% on 6 barriers (of 228 meV per formula unit on average).", "In undoped crystals, on 24 barriers (of 409 meV per formula unit on average), the differences from the RPA are 3% for r²SCAN+rVV10, 4% for r²SCAN, 8% for PBEsol, 4% for LDA and 2% for HSE06.", "The free path is searched twice, the second time harder, and the lower sound one is kept. ", "Our DFT code warns that the Berry phases' mesh is coarse, but 2×2×4 k-points changed 7 polarisations by 0.2% at most.", "Another quasi-random arrangement of the dopants changed 12 uniform barriers by 4% on average, and 19 meV per formula unit at most."], "starting_state": {"r²SCAN+rVV10": {"a_A": 3.143, "c_A": 5.04, "c_over_a": 1.604, "mean_u": 0.3816, "least_and_most_buckling_of_a_column_A": [0.34, 0.66], "volume_per_cation_site_A3": 21.55, "by_element": {"Al": {"coordination": 4.0, "bond_A": 1.897, "bader_charge_e": 2.5}, "Ga": {"coordination": 4.0, "bond_A": 1.951, "bader_charge_e": 1.64}, "La": {"coordination": 4.0, "bond_A": 2.292, "bader_charge_e": 1.81}, "N": {"coordination": 3.9, "bond_A": 1.901, "bader_charge_e": -2.43}}}, "gap_eV": {"r²SCAN+rVV10": 3.79, "HSE06": 4.64}}, "uniform_reversal": {"by the layered hexagonal structure": {"motion": "Each buckled layer flattens, and buckles the other way.", "barrier_meV_per_formula_unit": {"r²SCAN+rVV10": 276.6, "r²SCAN": 285.3, "PBEsol": 233.6, "LDA": 236.0, "HSE06": 271.4}, "polarisation_uC_per_cm2": {"r²SCAN+rVV10": 131.4, "r²SCAN": 131.1, "PBEsol": 130.3, "LDA": 132.5}, "steepest_slope_as_a_field_there_and_back_MV_per_cm": {"r²SCAN+rVV10": [33.7, 33.9], "r²SCAN": [34.3, 34.5], "PBEsol": [29.2, 29.5], "LDA": [29.9, 30.2]}, "reversed_state's_energy_meV_per_formula_unit": {"r²SCAN+rVV10": 1.0, "r²SCAN": 1.0, "PBEsol": 1.1, "LDA": 1.1}, "r²SCAN+rVV10": {"anions'_mean_travel_against_the_cations_A": 1.193, "effective_charge_of_an_anion_over_that_travel_e": -2.96, "images": {"charge_switched_uC_per_cm2": [0.0, 7.8, 18.5, 34.7, 58.0, 90.4, 133.6, 175.7, 206.6, 229.0, 244.4, 255.1, 262.9], "energy_meV_per_formula_unit": [0.0, 18.6, 65.7, 135.9, 211.4, 264.3, 276.8, 262.4, 208.6, 134.4, 66.8, 19.7, 1.0], "largest_force_left_eV_per_A": 0.05}}, "top": {"r²SCAN+rVV10": {"a_A": 3.331, "c_A": 4.258, "c_over_a": 1.278, "mean_u": 0.5018, "least_and_most_buckling_of_a_column_A": [-0.01, 0.0], "volume_per_cation_site_A3": 20.46, "by_element": {"Al": {"coordination": 4.4, "bond_A": 1.947, "bader_charge_e": 2.52}, "Ga": {"coordination": 4.6, "bond_A": 2.015, "bader_charge_e": 1.7}, "La": {"coordination": 4.9, "bond_A": 2.289, "bader_charge_e": 1.77}, "N": {"coordination": 4.3, "bond_A": 1.951, "bader_charge_e": -2.45}}}, "gap_eV": {"r²SCAN+rVV10": 3.14, "HSE06": 3.91}}}}, "lowest_free_path_found": {"search": "PET-MAD relaxed 10 paths, towards 1 reversed state. The one that was kept, by its r²SCAN+rVV10 top, began as the route by the layered hexagonal structure, taken by single columns. It has 21 high summits in PET-MAD, of which r²SCAN+rVV10 refined 1.", "barrier_meV_per_formula_unit": {"r²SCAN+rVV10": 82.4, "r²SCAN": 78.1, "PBEsol": 80.7, "LDA": 84.2, "HSE06": 78.2}, "r²SCAN+rVV10": {"barrier_eV_per_cell": 3.96, "barrier_over_the_lowest_uniform_one": 0.3, "columns_at_the_top": {"under a fifth of the way": 10, "on their way": 1, "over four fifths of the way": 13}}, "top": {"r²SCAN+rVV10": {"a_A": 3.15, "c_A": 5.125, "c_over_a": 1.627, "mean_u": 0.5194, "least_and_most_buckling_of_a_column_A": [-0.65, 0.71], "volume_per_cation_site_A3": 22.02, "by_element": {"Al": {"coordination": 3.9, "bond_A": 1.892, "bader_charge_e": 2.5}, "Ga": {"coordination": 4.0, "bond_A": 1.958, "bader_charge_e": 1.64}, "La": {"coordination": 3.9, "bond_A": 2.286, "bader_charge_e": 1.83}, "N": {"coordination": 3.8, "bond_A": 1.896, "bader_charge_e": -2.43}}}, "gap_eV": {"r²SCAN+rVV10": 3.43, "HSE06": 4.26}}}, "changes": {"from": "AlN, stress-free", "the barrier to uniform reversal by the layered hexagonal structure, in meV per formula unit": {"r²SCAN+rVV10": 50.4, "r²SCAN": 50.5, "PBEsol": 39.1, "LDA": 41.9, "HSE06": 47.8, "methods_agree_on_the_sign": "yes"}, "the barrier on the lowest free path found, in meV per formula unit": {"r²SCAN+rVV10": -12.6, "r²SCAN": -13.3, "PBEsol": -11.8, "LDA": -11.8, "HSE06": -13.8, "methods_agree_on_the_sign": "yes"}, "the polarisation that reverses by the layered hexagonal structure, in μC/cm²": {"r²SCAN+rVV10": -3.6, "r²SCAN": -3.6, "PBEsol": -3.5, "LDA": -3.5, "methods_agree_on_the_sign": "yes"}}, "r²SCAN+rVV10_structure_at_the_top_by_the_layered_hexagonal_structure": {"cell_A": [[9.994, 0.0, 0.0], [0.0, 11.54, 0.0], [0.0, 0.0, 8.516]], "fractional_positions": {"Al": "0.9996 0.0015 0.9691; 0.1648 0.2478 0.9694; 0.0016 0.1656 0.2185; 0.1592 0.4140 0.2079; 0.9979 0.0018 0.4708; 0.1607 0.2461 0.4703; 0.0002 0.1655 0.7212; 0.1593 0.4133 0.7318; 0.9969 0.5009 0.9691; 0.1617 0.7544 0.9682; 0.0052 0.6678 0.2187; 0.1643 0.9189 0.2168; 0.9948 0.4988 0.4710; 0.1622 0.7583 0.4719; 0.0026 0.6657 0.7215; 0.1642 0.9196 0.7230; 0.3300 0.0025 0.9694; 0.5012 0.2415 0.9696; 0.3299 0.1674 0.2167; 0.5060 0.4019 0.2085; 0.5060 0.2384 0.4690; 0.3305 0.1666 0.7225; 0.3332 0.5001 0.9707; 0.4957 0.7595 0.9577; 0.3264 0.6780 0.2065; 0.4952 0.9270 0.2165; 0.4951 0.7640 0.4836; 0.3291 0.6768 0.7331; 0.4996 0.9254 0.7240; 0.6693 0.9999 0.9695; 0.8353 0.2469 0.9691; 0.6706 0.1637 0.2186; 0.8380 0.4076 0.2177; 0.6708 0.9997 0.4706; 0.8353 0.2474 0.4704; 0.6708 0.1637 0.7209; 0.8384 0.4117 0.7221; 0.6703 0.4909 0.9584; 0.8396 0.7534 0.9582; 0.8391 0.9211 0.2189; 0.6747 0.4888 0.4818; 0.8411 0.7535 0.4827; 0.6665 0.6673 0.7212; 0.8351 0.9196 0.7212", "Ga": "0.3299 0.0022 0.4701; 0.5032 0.4070 0.7287", "La": "0.3369 0.5020 0.4704; 0.6642 0.6653 0.2209", "N": "0.0010 0.0035 0.2190; 0.1652 0.2491 0.2171; 0.9990 0.1637 0.4724; 0.1411 0.4038 0.4695; 0.9999 0.0014 0.7228; 0.1652 0.2489 0.7242; 0.9999 0.1658 0.9691; 0.1606 0.4141 0.9723; 0.9961 0.5019 0.2171; 0.1631 0.7533 0.2169; 0.0038 0.6646 0.4749; 0.1598 0.9204 0.4703; 0.9989 0.5005 0.7246; 0.1620 0.7550 0.7252; 0.0002 0.6661 0.9673; 0.1643 0.9192 0.9714; 0.3283 0.0045 0.2145; 0.4996 0.2386 0.2169; 0.3311 0.1716 0.4718; 0.5271 0.3958 0.4675; 0.3295 0.0017 0.7267; 0.5017 0.2381 0.7237; 0.3309 0.1677 0.9692; 0.5025 0.4087 0.9719; 0.3348 0.5022 0.1946; 0.4741 0.7700 0.2176; 0.3303 0.6974 0.4763; 0.5038 0.9258 0.4748; 0.3289 0.5018 0.7461; 0.4971 0.7584 0.7254; 0.3305 0.6738 0.9659; 0.4998 0.9248 0.9672; 0.6691 0.9976 0.2188; 0.8375 0.2448 0.2210; 0.6723 0.1618 0.4691; 0.8375 0.4127 0.4744; 0.6695 0.0002 0.7230; 0.8345 0.2470 0.7203; 0.6707 0.1648 0.9721; 0.8372 0.4115 0.9670; 0.6707 0.4701 0.2166; 0.8597 0.7637 0.2236; 0.6638 0.6654 0.4976; 0.8348 0.9182 0.4745; 0.6723 0.4949 0.7248; 0.8389 0.7529 0.7191; 0.6672 0.6672 0.9464; 0.8348 0.9178 0.9676"}}, "run_times": ["one route's r²SCAN+rVV10 relaxations and elastic bands in our DFT code, with starts and steps from PET-MAD (96 atoms): 758 s on 8 vCPUs (Intel Xeon 6975P-C).", "a search for paths with PET-MAD, and its r²SCAN+rVV10 saddles in our DFT code, 2 runs (96 atoms): 1,924 to 7,502 s each on 16 vCPUs (Intel Xeon 6975P-C).", "r²SCAN+rVV10 single points in our DFT code, with a search for lower electronic states and Bader charges (96 atoms): 436 s on 8 vCPUs (AMD EPYC 9755).", "the phases, bands and saddle relaxed again in r²SCAN, in our DFT code, with steps from PET-MAD (96 atoms): 287 s on 8 vCPUs (AMD EPYC 9755).", "r²SCAN single points in our DFT code, with a search for lower electronic states (96 atoms): 84 s on 8 vCPUs (AMD EPYC 9755).", "the phases, bands and saddle relaxed again in PBEsol, in our DFT code, with steps from PET-MAD (96 atoms): 517 s on 8 vCPUs (AMD EPYC 9755).", "PBEsol single points in our DFT code, with a search for lower electronic states (96 atoms): 63 s on 8 vCPUs (AMD EPYC 9755).", "the phases, bands and saddle relaxed again in LDA, in our DFT code, with steps from PET-MAD (96 atoms): 848 s on 8 vCPUs (AMD EPYC 9845).", "LDA single points in our DFT code, with a search for lower electronic states (96 atoms): 49 s on 8 vCPUs (AMD EPYC 9755).", "HSE06 single points in our DFT code, with a search for lower electronic states (96 atoms): 32 s on one H100.", "r²SCAN+rVV10 single points in our DFT code, with a search for lower electronic states and Berry phases (96 atoms): 188 s on 8 vCPUs (Intel Xeon 6975P-C).", "r²SCAN single points in our DFT code, with a search for lower electronic states and Berry phases (96 atoms): 130 s on 8 vCPUs (AMD EPYC 9755).", "PBEsol single points in our DFT code, with a search for lower electronic states and Berry phases (96 atoms): 119 s on 8 vCPUs (AMD EPYC 9755).", "LDA single points in our DFT code, with a search for lower electronic states and Berry phases (96 atoms): 102 s on 8 vCPUs (AMD EPYC 9755)."]}